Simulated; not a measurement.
{"formula": "Cd3Te2Se", "space_group": "Cc", "property": "point defect", "of": {"defect": "Se on Cd's site", "site": ["Cd", "4a", 0.0038, 0.2404, 0.5182]}, "method": {"name": "r²SCAN+rVV10 supercell at one k-point, searched from several starting structures in PBEsol, corrected for its size, and set against HSE06's band edges", "program": "VASP 6.6.1, with our DFT code for the band edges and the permittivity, and pydefect 0.10.1 for the correction"}, "notes": ["The remaining notes are on the crystal's structure and ground state.", "Without spin–orbit coupling, a narrow gap in r²SCAN+rVV10 of a compound of Sb, Te, Hg or Tl can be too wide as well as too narrow.", "With spin–orbit coupling a gap in r²SCAN+rVV10 is usually too narrow, so it needn't be nearer the real one than the gap without."], "caution": "Some of these results are doubtful; see the notes after them.", "structure": {"cell": {"a": 7.808, "b": 13.531, "c": 7.801, "beta": 109.37}, "sites": [["Cd", "4a", 0, 0.0756, 0], ["Cd", "4a", 0.0038, 0.2404, 0.5182], ["Cd", "4a", 0.0236, 0.4164, 0.0196], ["Te", "4a", 0.3831, 0.0846, 0.1373], ["Te", "4a", 0.3844, 0.2533, 0.6368], ["Se", "4a", 0.3839, 0.42, 0.138]], "relaxed_in": "r²SCAN+rVV10", "starting_structure": "a calculated one from the Alexandria database"}, "values": {"host_band_gap_eV": 1.47, "stable_charges": [2, 1, 0, -2], "further_charges_may_be_stable": true, "transition_levels": [{"charges": "+2/+1", "above_valence_band_eV": 0.03, "below_conduction_band_eV": 1.44}, {"charges": "+1/0", "above_valence_band_eV": 0.26, "below_conduction_band_eV": 1.21}, {"charges": "0/-2", "above_valence_band_eV": 1.25, "below_conduction_band_eV": 0.21}], "formation_energy_with_fermi_level_at_valence_band_top_eV": {"+2": 1.65, "+1": 1.68, "0": 1.93, "-1": 3.23, "-2": 4.44}, "formation_energy_with_fermi_level_in_mid_gap_eV": 1.93, "growth_for_these_energies": {"favours_the_defect": "most", "chemical_potentials_from_elements_at_0_K_eV": {"Se": -0.42, "Cd": -1.03}, "in_equilibrium_with": ["the phases into which the crystal would decompose, in its place", "elemental Te", "solid CdSe from the Materials Project", "solid CdTe from the Materials Project"]}, "opposite_growth": {"chemical_potentials_from_elements_at_0_K_eV": {"Se": -1.45, "Cd": 0.0}, "in_equilibrium_with": ["the phases into which the crystal would decompose, in its place", "elemental Cd", "solid CdSe from the Materials Project"], "adds_to_formation_energy_eV": 2.07}, "unpaired_electrons": {"+2": 0, "+1": 1, "0": 0, "-2": 0}, "capture_of_a_carrier": {"charge_before": 1, "captures": "electron", "zero_phonon_line_eV": 1.21, "relaxation_energy_eV": 0.5, "mean_phonon_energy_meV": 15, "huang_rhys_factor": 33.4, "classical_barrier_to_nonradiative_capture_eV": 0.26, "emission_peak_if_radiative_eV": 0.72, "emission_width_at_300_K_eV": 0.38}}, "ground_state": {"method": "r²SCAN+rVV10", "program": "our DFT code", "energy_above_hull_meV_per_atom": 7, "magnetic_order": "none"}, "notes_on_the_results": {"notes": ["Charges from +4 to −2 were calculated, in a supercell of 48 atoms whose images lie 11.9 Å apart. There, at one mean-value k-point, away from Γ, VASP relaxed 31 defect structures with PBEsol, and then, with r²SCAN+rVV10, the best at each charge that the defect held. A relaxation stops, often at its first step in the second functional, once it is predicted to gain under 4 meV more in the first or 8 meV in the second, and that gain is counted. One that runs out of steps may have up to 50 meV left. The size correction (after Kumagai and Oba) uses a static permittivity of 10.4. Of three sites it is on the one that is lowest at a charge of +4, by 0.01 and 0.30 eV in PBEsol. Its other charges were started only there, and on another site its levels may differ.", "Aligned by the mean electrostatic potential, HSE06's valence-band top lies 0.23 eV below r²SCAN+rVV10's, and its conduction-band bottom 0.21 eV above r²SCAN+rVV10's, whose gap is 1.03 eV with the supercell's settings. These values leave out spin–orbit coupling, which narrows the ground state's gap by 0.21 eV. Unless it is said below, a deep level stays put while those edges move, so its depth changes by that edge's shift.", "The level (0/−2) takes more than one electron at once, but there the charge −1 lies 0.04 eV higher, so near that a negative U isn't shown.", "At a charge of +2, it has 1 Se at 2.70 Å and 3 Te at 2.76 to 2.79 Å, where Cd had 1 Se at 2.65 Å and 3 Te at 2.81 Å. At a charge of +1, with one unpaired electron and 62% of the atoms' spin on two Se, it has 3 Te at 2.72 to 2.78 Å and 1 Se at 3.18 Å, where Cd had 1 Se at 2.65 Å and 3 Te at 2.81 Å, and lies 0.6 Å off the site. At a charge of 0, it has 3 Te at 2.73 to 2.77 Å, where Cd had 1 Se at 2.65 Å and 3 Te at 2.81 Å (of which 1 Se is now 3.52 Å away), and lies 1.1 Å off the site. At a charge of −2, it has 1 Se at 2.48 Å and 2 Cd at 2.65 to 2.79 Å, where Cd had 1 Se at 2.65 Å and 3 Te at 2.81 Å (of which 3 Te are now 3.23 to 3.88 Å away), and lies 1.9 Å off the site, and one Se atom has moved 1.4 Å away from the defect's site.", "These energies put the crystal 7 meV per atom above its competing phases of other formulas, which is within the functional's error, so it is taken as level with them, which narrows the chemical potentials' range or fixes them.", "At a charge of +1 the defect can capture an electron from the conduction-band bottom, which frees 1.21 eV. The atoms then move, by 5.2 amu^½ Å in mass-weighted distance, and give 0.50 eV to phonons, so the emission peaks at 0.72 eV. Of that relaxation, 0.07 eV is the correction for the cell's size, mostly for the ions' polarisation beyond it. The motion and its forces are only those within the cell. By the forces that set off that motion, the phonons' mean energy is 15 meV, and so the Huang–Rhys factor is 33. That makes the band 0.20 eV wide at half its height in the cold, and 0.38 eV at 300 K. The two states' parabolas cross 0.26 eV up, which is the classical barrier to capture without light. Any error in HSE06's gap passes into these energies. Stiff modes rule the phonons' mean energy, so the Huang–Rhys factor is a lower bound. In our tests in GaN, this method's emission peaks were 0.15 to 0.9 eV too low.", "That near the valence-band top, and at so high a charge, (+2/+1) may not lie in the gap at all, given the error of the correction for the cell's size. That near the conduction-band bottom, and at so high a charge, (0/−2) may not lie in the gap at all, given the error of the correction for the cell's size.", "The level (+2/+1) lies inside r²SCAN's own valence band, and would leave the gap if it moved with that edge to HSE06's. The charge +1 is stable by only 0.11 eV, which is within this method's error, so it may not be stable at all. Only the nearest neighbours are listed, so longer bonds may be left out."], "on_the_method": {"known_error": "This sort of defect wasn't checked systematically, but donors' levels deeper than 0.1 eV were 0.4 eV from measured ones on average, and anion vacancies' 0.6 eV; formation energies were 0.5 eV off for Schottky and Frenkel pairs, nearly all in halides, and a like calculation of neutral oxygen vacancies was 0.8 eV off."}}, "run_times": {"this_property": ["Our DFT code, r²SCAN single point, 2 runs (12 atoms): 49 s (3×3×3 k-mesh) and 52 s (108 k-points) on 4 vCPUs.", "Our DFT code, r²SCAN single point with band energies, 2 runs (12 atoms, 3×3×3 k-mesh): 15 s (bands at 5 k-points) and 65 s (bands at 80 k-points) on 4 vCPUs.", "Our DFT code, HSE06 single point (12 atoms, 36 k-points): 3.1 min on 16 vCPUs (AMD EPYC).", "Our DFT code, r²SCAN single point with band energies (12 atoms, 60 k-points, bands at 4 k-points): 60 s on 4 vCPUs (Intel Xeon Platinum 8259CL).", "Our DFT code, r²SCAN DFPT Γ-point phonons, permittivity and Born charges with their ground state (12 atoms, 4×4×4 k-mesh, 6×6×6 k-mesh for the density and further k-points of its own for the field's response): 17 s on one H100 GPU.", "pydefect, finite-size charge corrections, 30 runs: 2 to 3 s each on 4 vCPUs, summing to 64 s.", "Its runs, timed or not, include those on the perfect crystal, and any on an element, but not those behind its hull of competing phases."]}}